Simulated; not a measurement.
{"formula": "BaRu2Ge2B", "space_group": "P4/mmm", "property": "orbital make-up of the electronic states", "method": {"name": "r²SCAN, with Löwdin's projections of the states", "program": "our DFT code", "known_error": "In our tests on 61 crystals, our DFT code and VASP agreed within 0.05 eV on a centre and 1 point on a share nine times in ten, but another choice of orbitals often changes a share by 10 to 60% of itself, and typically moves a centre by 0.1 eV, or by 0.3 for an early metal's d and 0.7 for a metal's p."}, "notes": ["Our DFT code projects the states on free atoms' orbitals, made orthogonal by Löwdin's method, and our own script averages over energy, so counts and shares are approximate.", "A shell's centre is the mean energy of the middle 80% of its filled states, over all its element's atoms, and its marks are the means around their 10% and 90% points. Its count includes its share of the bonds, so a formally empty shell has one too.", "Energies are from the Fermi level, and states are counted down to −12 eV, or −17 for Ba 5p, Ge 4s, Ge 4p and B 2p. A shell may have gaps between its marks, so its centre is a mean and needn't be a level. Weight in a distant band can pull a mark far out, and the centre too.", "Densities of states are of both spins, and are converged to about 5%, except beside narrow peaks and in dips. Those at the Fermi level are averaged over about 0.1 eV, so beside a steep edge they take in its tail.", "The rest of the states lies in shells that aren't named, such as most elements' outer s, or in no orbital, as between the atoms. Most metals' empty p shells aren't projected on, so their neighbours' counts and shares take in part of that weight.", "The empty d shell of Ba is projected on for the shares, and not for the counts.", "The d shell of Ba is wide enough to take in part of the neighbours' states, so its weight at the Fermi level can be too high.", "These states are calculated without spin–orbit coupling, which would split Ba 5p."], "structure": {"cell": {"a": 4.174, "c": 6.377}, "sites": [["Ba", "1a", 0, 0, 0], ["Ru", "2e", 0, 0.5, 0.5], ["Ge", "2h", 0.5, 0.5, 0.2684], ["B", "1b", 0, 0, 0.5]], "relaxed_in": "r²SCAN", "starting_structure": "a calculated one from the Alexandria database"}, "values": {"filled_shells": {"Ba 5p": {"electrons_per_atom": 5.9, "centre_eV": -13.8, "lower_mark_eV": -14.1, "upper_mark_eV": -12.5}, "Ru 4d": {"electrons_per_atom": 7.4, "centre_eV": -3.12, "lower_mark_eV": -6.3, "upper_mark_eV": -1.1}, "Ge 4s": {"electrons_per_atom": 1.5, "centre_eV": -8.83, "lower_mark_eV": -10.7, "upper_mark_eV": -4.3}, "Ge 4p": {"electrons_per_atom": 2.9, "centre_eV": -3.19, "lower_mark_eV": -6.7, "upper_mark_eV": -0.8}, "B 2p": {"electrons_per_atom": 2.2, "centre_eV": -4.28, "lower_mark_eV": -7.1, "upper_mark_eV": -2.2}}, "states_at_the_fermi_level_per_eV_per_atom": 0.27, "mean_states_per_eV_per_atom_in_ranges_from_the_fermi_level": {"−1.5 to 0 eV": 0.47, "−0.3 to 0 eV": 0.27, "0 to 0.3 eV": 0.29, "0 to 1.5 eV": 0.64}, "shares_at_the_fermi_level_percent": {"Ru 4d": 36, "Ge 4p": 36, "Ba 5d": 11, "Ge 4s": 7, "B 2p": 3, "the rest": 6}, "states_at_the_fermi_level_per_eV_per_atom_of_its_element": {"Ba 5d": 0.18, "Ru 4d": 0.29, "Ge 4s": 0.059, "Ge 4p": 0.29, "B 2p": 0.051}}, "ground_state": {"method": "r²SCAN", "program": "our DFT code", "energy_above_hull_meV_per_atom": 58, "magnetic_order": "none"}, "notes_on_the_results": {"notes": ["Within 1.5 eV of the Fermi level the density of states, per eV and atom and averaged over about 0.1 eV, is highest (1.25) at +1.05 eV. It stays above half of that from +0.63 to +1.33 eV. Within 1.5 eV of the Fermi level it is lowest (0.27) at the Fermi level."]}, "run_times": {"this_property": ["Our DFT code, r²SCAN single point with density of states, 2 runs (6 atoms, 486 k-points, 2,816-point k-mesh for the density of states): 29 to 30 s each on 4 vCPUs (AMD EPYC).", "Of these, the runs added for the analysis of the shells (methods run: r²SCAN) used 1.9 vCPU-minutes.", "Of these, the runs added for the analysis of the Fermi level (methods run: r²SCAN) used 2.0 vCPU-minutes.", "A calculation may also rest on runs that weren't added for it."]}}